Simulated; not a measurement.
{"formula": "AlH3", "space_group": "R-3c", "property": "relaxed structure and ground state", "method": {"name": "rev-vdW-DF2", "program": "VASP 6.6.1", "in_general": "The crystal is relaxed with density functional theory in VASP, a plane-wave PAW code, using rev-vdW-DF2, a nonlocal van der Waals functional, with spin. DFT starts from a learned potential's guess (PET-MAD or PET-OMat) where that lies near the starting structure, and from the starting structure too where the guess goes far. A few collinear magnetic orders are tried wherever a moment survives, and the relaxation keeps the starting symmetry unless such an order lowers it. All this is at 0 K, for perfectly ordered crystals, without zero-point energy, spin–orbit coupling or a Hubbard U. VASP gives the energies, forces and stresses, and our own optimiser moves the atoms and the cell, with the stress corrected for the finite cutoff."}, "values": {"volume_Å3_per_atom": 8.36, "density_g_per_cm3": 1.49, "formation_energy_eV_per_atom": -0.058, "band_gap_eV": 2.42, "least_direct_gap_eV": 2.5, "magnetic_order": "none"}, "structure": {"cell": {"a": 4.425, "c": 11.837}, "sites": [["Al", "6b", 0, 0, 0], ["H", "18e", 0.3647, 0, 0.25]], "relaxed_in": "rev-vdW-DF2", "starting_structure": "a calculated one from the Materials Project", "before_relaxation": {"space_group": "R-3c", "cell": {"a": 4.407, "c": 11.711}, "sites": [["Al", "6b", 0, 0, 0], ["H", "18e", 0.3674, 0, 0.25]]}}, "notes_on_the_results": {"notes": ["Relaxed AlH₃: space group R-3c, 8 atoms in the primitive cell, 8.36 Å³ per atom, 1.49 g/cm³", "Neighbours: Al has 6 H at 1.72 Å [AlH₆ octahedron]. H has 2 Al at 1.72 Å (139° apart). The shortest Al–Al distance is 3.23 Å.", "Formation energy: −0.058 eV per atom, from fcc Al (space group Fm-3m) and H₂ molecules.", "Magnetism: no moments survive from a start with parallel spins.", "Band gap (rev-vdW-DF2): 2.42 eV, indirect, from a point near k = (0.14, 0.24, 0.87) to Γ. The least direct gap is 2.50 eV, at Γ. Here k is in the reciprocal axes of the conventional cell."]}, "run_times": {"this_calculation": ["VASP, rev-vdW-DF2 single point, 2 runs (8 atoms): 9 s (7×7×7 k-mesh) and 16 s (4×4×4 k-mesh, spin-polarised, light settings) on 16 vCPUs.", "The learned potential PET-OMat, finite-difference Hessian to precondition DFT's relaxation (8 atoms): 10 s on 4 vCPUs (AMD EPYC).", "VASP, rev-vdW-DF2 relaxation (8 atoms, 4×4×4 k-mesh, 4 steps): 23 s on 16 vCPUs (AMD EPYC).", "VASP, rev-vdW-DF2 single point with band energies, 2 runs (8 atoms, 5×5×5 k-mesh): 11 s (bands at 27 k-points) and 24 s (bands at 152 k-points) on 16 vCPUs (AMD EPYC).", "Together these used 23 vCPU-minutes."]}}